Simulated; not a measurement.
{"formula": "BiSCl", "space_group": "Pnma", "property": "infrared spectrum", "method": {"name": "r²SCAN+rVV10, from the harmonic vibrations at Γ and the Born charges, with the response to a field in r²SCAN", "program": "dft", "known_error": "In our tests of r²SCAN on 200 measured infrared and Raman lines of 41 crystals, half of the frequencies were within 1.6% and nine in ten within 7%, soft ones worst, but no intensity was compared with a measurement."}, "notes": ["By symmetry, the optical modes are 6Ag + 3B1g + 6B2g + 3B3g, seen in Raman spectra alone; 5B1u + 2B2u + 5B3u, seen in infrared spectra alone; and 3Au, seen in neither.", "Only a few kinds of bond are examined in naming a mode's motion, so it may also stretch others.", "The lines are at their harmonic, transverse frequencies. Stability away from Γ wasn't calculated. Intensities are areas, averaged over directions and for a mole of the formula as it's written. A relative one has the largest as 100, and is null where symmetry forbids the line. Brackets give the direction of the field that is absorbed. Only the main shares of the kinetic energy are given.", "The values leave out spin–orbit coupling.", "The remaining notes are on the crystal's structure and ground state.", "Without spin–orbit coupling, the gap in r²SCAN+rVV10 of a compound of Pb, Bi or Po can be far wider than the real one, as it is in PbTe and Bi₂Te₃.", "With spin–orbit coupling a gap in r²SCAN+rVV10 is usually too narrow, so it needn't be nearer the real one than the gap without."], "structure": {"cell": {"a": 7.815, "b": 3.99, "c": 9.898}, "sites": [["Bi", "4c", 0.1394, 0.25, 0.1342], ["S", "4c", 0.3225, 0.25, 0.451], ["Cl", "4c", 0.0175, 0.25, 0.6909]], "relaxed_in": "r²SCAN+rVV10", "starting_structure": "a measured one from the Crystallography Open Database"}, "values": {"infrared_active_lines": 12, "strongest_line_cm-1": 71, "its_intensity_km_per_mol": 493, "total_intensity_km_per_mol": 1107, "highest_polar_longitudinal_frequency_cm-1": 310, "lines": [{"frequency_cm-1": 27, "symmetry": "Au", "relative_intensity": null, "raman_active": false, "kinetic_energy": "Bi 92%"}, {"frequency_cm-1": 45, "symmetry": "B1g", "relative_intensity": null, "raman_active": true, "kinetic_energy": "Bi 98%"}, {"frequency_cm-1": 48, "symmetry": "Ag", "relative_intensity": null, "raman_active": true, "kinetic_energy": "Bi 89%"}, {"frequency_cm-1": 50, "symmetry": "B3g", "relative_intensity": null, "raman_active": true, "kinetic_energy": "Bi 98%"}, {"frequency_cm-1": 53, "symmetry": "B3u (∥ a)", "relative_intensity": 1, "raman_active": false, "kinetic_energy": "Bi 80%"}, {"frequency_cm-1": 54, "symmetry": "B1u (∥ c)", "relative_intensity": 8, "raman_active": false, "kinetic_energy": "Bi 84%"}, {"frequency_cm-1": 62, "symmetry": "B2g", "relative_intensity": null, "raman_active": true, "kinetic_energy": "Bi 82%"}, {"frequency_cm-1": 71, "symmetry": "B2u (∥ b)", "relative_intensity": 100, "raman_active": false, "kinetic_energy": "Cl 71%, Bi 21%"}, {"frequency_cm-1": 95, "symmetry": "Ag", "relative_intensity": null, "raman_active": true, "kinetic_energy": "Bi 87%"}, {"frequency_cm-1": 105, "symmetry": "Au", "relative_intensity": null, "raman_active": false, "kinetic_energy": "Cl 88%"}, {"frequency_cm-1": 108, "symmetry": "Ag", "relative_intensity": null, "raman_active": true, "kinetic_energy": "Cl 91%"}, {"frequency_cm-1": 108, "symmetry": "B2g", "relative_intensity": null, "raman_active": true, "kinetic_energy": "Cl 77%, Bi 22%"}, {"frequency_cm-1": 112, "symmetry": "B2g", "relative_intensity": null, "raman_active": true, "kinetic_energy": "Bi 71%, Cl 22%"}, {"frequency_cm-1": 116, "symmetry": "B3u (∥ a)", "relative_intensity": 11, "raman_active": false, "kinetic_energy": "Cl 88%"}, {"frequency_cm-1": 121, "symmetry": "B1u (∥ c)", "relative_intensity": 0, "raman_active": false, "kinetic_energy": "Cl 93%"}, {"frequency_cm-1": 125, "symmetry": "B1g", "relative_intensity": null, "raman_active": true, "kinetic_energy": "Cl 99%"}, {"frequency_cm-1": 135, "symmetry": "B3g", "relative_intensity": null, "raman_active": true, "kinetic_energy": "Cl 99%"}, {"frequency_cm-1": 140, "symmetry": "B1u (∥ c)", "relative_intensity": 44, "raman_active": false, "kinetic_energy": "Cl 71%, Bi 16%"}, {"frequency_cm-1": 160, "symmetry": "B3u (∥ a)", "relative_intensity": 13, "raman_active": false, "kinetic_energy": "Cl 87%"}, {"frequency_cm-1": 166, "symmetry": "Ag", "relative_intensity": null, "raman_active": true, "kinetic_energy": "Cl 94%"}, {"frequency_cm-1": 200, "symmetry": "B2g", "relative_intensity": null, "raman_active": true, "kinetic_energy": "Cl 84%, Bi 15%"}, {"frequency_cm-1": 221, "symmetry": "Au", "relative_intensity": null, "raman_active": false, "kinetic_energy": "S 85%", "motion": "stretches Bi–S"}, {"frequency_cm-1": 228, "symmetry": "B2u (∥ b)", "relative_intensity": 19, "raman_active": false, "kinetic_energy": "S 81%, Cl 16%", "motion": "stretches Bi–S"}, {"frequency_cm-1": 242, "symmetry": "B1g", "relative_intensity": null, "raman_active": true, "kinetic_energy": "S 97%", "motion": "stretches Bi–S"}, {"frequency_cm-1": 245, "symmetry": "B3g", "relative_intensity": null, "raman_active": true, "kinetic_energy": "S 97%", "motion": "stretches Bi–S"}, {"frequency_cm-1": 258, "symmetry": "Ag", "relative_intensity": null, "raman_active": true, "kinetic_energy": "S 92%", "motion": "stretches Bi–S"}, {"frequency_cm-1": 260, "symmetry": "B3u (∥ a)", "relative_intensity": 7, "raman_active": false, "kinetic_energy": "S 88%", "motion": "stretches Bi–S"}, {"frequency_cm-1": 262, "symmetry": "B1u (∥ c)", "relative_intensity": 9, "raman_active": false, "kinetic_energy": "S 87%", "motion": "stretches Bi–S"}, {"frequency_cm-1": 269, "symmetry": "B2g", "relative_intensity": null, "raman_active": true, "kinetic_energy": "S 90%", "motion": "stretches Bi–S"}, {"frequency_cm-1": 289, "symmetry": "Ag", "relative_intensity": null, "raman_active": true, "kinetic_energy": "S 95%", "motion": "stretches Bi–S"}, {"frequency_cm-1": 292, "symmetry": "B2g", "relative_intensity": null, "raman_active": true, "kinetic_energy": "S 94%", "motion": "stretches Bi–S"}, {"frequency_cm-1": 296, "symmetry": "B1u (∥ c)", "relative_intensity": 8, "raman_active": false, "kinetic_energy": "S 79%", "motion": "stretches Bi–S"}, {"frequency_cm-1": 304, "symmetry": "B3u (∥ a)", "relative_intensity": 4, "raman_active": false, "kinetic_energy": "S 91%", "motion": "stretches Bi–S"}]}, "ground_state": {"method": "r²SCAN+rVV10", "program": "dft", "energy_above_hull_meV_per_atom": 0, "magnetic_order": "none"}, "notes_on_the_results": {"notes": ["The Born charges, as means over directions and each element's atoms, are 4.13 for Bi, −1.99 for S and −2.15 for Cl. A line's dipole needn't follow from the mean Born charges, since their principal values run from 2.49 to 5.55 for Bi, from −2.71 to −1.13 for S and from −2.84 to −0.96 for Cl."]}, "run_times": {"this_property": ["r²SCAN+rVV10 finite-difference Γ-point phonons with their ground state (12 atoms, 60 k-points): 45 s on 16 vCPUs (AMD EPYC).", "r²SCAN DFPT permittivity and Born charges with their ground state (12 atoms, 60 k-points, further k-points of its own for the field's response): 34 s on 16 vCPUs (AMD EPYC).", "Together these used 21 vCPU-minutes."]}}